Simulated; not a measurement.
{"formula": "Li4RhIn", "space_group": "P2_1/m", "property": "orbital make-up of the electronic states", "method": {"name": "r²SCAN, with Löwdin's projections of the states", "program": "our DFT code", "known_error": "In our tests on 61 crystals, our DFT code and VASP agreed within 0.05 eV on a centre and 1 point on a share nine times in ten, but another choice of orbitals often changes a share by 10 to 60% of itself, and typically moves a centre by 0.1 eV, or by 0.3 for an early metal's d and 0.7 for a metal's p."}, "notes": ["Our DFT code projects the states on free atoms' orbitals, made orthogonal by Löwdin's method, and our own script averages over energy, so counts and shares are approximate.", "A shell's centre is the mean energy of the middle 80% of its filled states, over all its element's atoms, and its marks are the means around their 10% and 90% points. Its count includes its share of the bonds, so a formally empty shell has one too.", "Energies are from the Fermi level, and states are counted down to −12 eV, or −17 for In 5s and In 5p. A shell may have gaps between its marks, so its centre is a mean and needn't be a level. Weight in a distant band can pull a mark far out, and the centre too.", "Densities of states are of both spins, and are converged to about 5%, except beside narrow peaks and in dips. Those at the Fermi level are averaged over about 0.1 eV, so beside a steep edge they take in its tail.", "The rest of the states lies in shells that aren't named, such as most elements' outer s, or in no orbital, as between the atoms. Most metals' empty p shells aren't projected on, so their neighbours' counts and shares take in part of that weight.", "These states are calculated without spin–orbit coupling, which would split In 5p."], "caution": "The crystal's structure or ground state is in some doubt; see the notes after the results.", "values": {"filled_shells": {"Rh 4d": {"electrons_per_atom": 8.8, "centre_eV": -1.62, "lower_mark_eV": -2.4, "upper_mark_eV": -0.9}, "In 5s": {"electrons_per_atom": 1.4, "centre_eV": -5.66, "lower_mark_eV": -6.7, "upper_mark_eV": -2.3}, "In 5p": {"electrons_per_atom": 2.8, "centre_eV": -1.85, "lower_mark_eV": -3.2, "upper_mark_eV": -0.3}}, "states_at_the_fermi_level_per_eV_per_atom": 0.39, "mean_states_per_eV_per_atom_in_ranges_from_the_fermi_level": {"−1.5 to 0 eV": 0.61, "−0.3 to 0 eV": 0.41, "0 to 0.3 eV": 0.32, "0 to 1.5 eV": 0.34}, "shares_at_the_fermi_level_percent": {"In 5p": 46, "Rh 4d": 29, "In 5s": 2, "the rest": 23}, "states_at_the_fermi_level_per_eV_per_atom_of_its_element": {"Rh 4d": 0.68, "In 5s": 0.037, "In 5p": 1.07}}, "structure": {"cell": {"a": 5.379, "b": 4.439, "c": 8.199, "beta": 108.88}, "sites": [["Li", "2e", 0.0989, 0.25, 0.0674], ["Li", "2e", 0.1674, 0.25, 0.4025], ["Li", "2e", 0.6263, 0.25, 0.0956], ["Li", "2e", 0.7313, 0.25, 0.4242], ["Rh", "2e", 0.1062, 0.25, 0.7445], ["In", "2e", 0.6027, 0.25, 0.7411]], "relaxed_in": "r²SCAN", "starting_structure": "a calculated one from the Alexandria database"}, "ground_state": {"method": "r²SCAN", "program": "our DFT code", "energy_above_hull_meV_per_atom": 29, "magnetic_order": "none"}, "notes_on_the_results": {"notes": ["Within 1.5 eV of the Fermi level the density of states, per eV and atom and averaged over about 0.1 eV, is highest (1.28) at −1.25 eV. It stays above half of that from −2.33 to −1.02 eV, which reaches beyond those 1.5 eV. Within 1.5 eV of the Fermi level it is lowest (0.27) at the upper end of that range.", "The remaining notes are on the crystal's structure and ground state.", "The crystal's relaxation moved far from the starting structure."]}, "run_times": {"this_property": ["Our DFT code, r²SCAN single point with density of states (12 atoms, 280 k-points, 1,755-point k-mesh for the density of states): 30 s on 16 vCPUs (Intel Xeon)."]}}